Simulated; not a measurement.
{"formula": "C8N4S3", "space_group": "P2_1/c", "property": "relaxed structure and formation energy", "method": {"name": "r²SCAN+rVV10", "program": "dft", "known_error": "On crystals of molecules or chains in our tests, it missed measured formation enthalpies by 0.07 eV per atom and volumes by 3% on average. Its competing phases and elements may have used any of our builds. Put on one zero, their energies agreed within 0.13 meV per atom in nine of ten, but about one magnetic run in fifty ended in another state."}, "notes": ["The hull is built from a list of measured and predicted phases of these elements, in the same method. Most of those were relaxed by a learned potential and then loosely by DFT, which in a few left the potential's cell as it was.", "The cohesive energy is relative to free atoms, and not to free molecules.", "A label such as C1 counts that element's sites, in the structure's order.", "The formation energy is relative to graphite, N₂ molecules and orthorhombic S₈.", "Our list of phases has no other structure of this formula, so none was compared."], "caution": "Some of these results are doubtful; see the notes after them.", "structure": {"cell": {"a": 11.836, "b": 6.652, "c": 14.068, "beta": 123.62}, "sites": [["C", "4e", 0.0236, 0.0495, 0.3918], ["C", "4e", 0.0991, 0.614, 0.8933], ["C", "4e", 0.2018, 0.6107, 0.8742], ["C", "4e", 0.246, 0.6907, 0.3769], ["C", "4e", 0.2907, 0.1478, 0.1766], ["C", "4e", 0.3087, 0.0085, 0.2598], ["C", "4e", 0.3531, 0.6813, 0.7623], ["C", "4e", 0.3859, 0.7379, 0.6836], ["N", "4e", 0.0417, 0.6835, 0.1126], ["N", "4e", 0.1852, 0.5465, 0.3958], ["N", "4e", 0.2767, 0.2348, 0.61], ["N", "4e", 0.4189, 0.716, 0.123], ["S", "4e", 0.0728, 0.8594, 0.9162], ["S", "4e", 0.2707, 0.1045, 0.3554], ["S", "4e", 0.378, 0.63, 0.3593]], "relaxed_in": "r²SCAN+rVV10", "before_relaxation": {"source": "a measured one from the Crystallography Open Database", "space_group": "P2_1/c", "cell": {"a": 11.947, "b": 6.696, "c": 14.333, "beta": 123.59}, "sites": [["C", "4e", 0.0211, 0.0505, 0.3902], ["C", "4e", 0.0991, 0.6137, 0.893], ["C", "4e", 0.2023, 0.6079, 0.8775], ["C", "4e", 0.2488, 0.6961, 0.3818], ["C", "4e", 0.287, 0.1498, 0.1802], ["C", "4e", 0.309, 0.0112, 0.2668], ["C", "4e", 0.3545, 0.6746, 0.7696], ["C", "4e", 0.3863, 0.7343, 0.6902], ["N", "4e", 0.0454, 0.6793, 0.1166], ["N", "4e", 0.1891, 0.5515, 0.3993], ["N", "4e", 0.2692, 0.2383, 0.6139], ["N", "4e", 0.4156, 0.7201, 0.1302], ["S", "4e", 0.0724, 0.8567, 0.9147], ["S", "4e", 0.2714, 0.1083, 0.3604], ["S", "4e", 0.3826, 0.6402, 0.3679]]}}, "values": {"formation_energy_eV_per_atom": 0.472, "energy_above_hull_meV_per_atom": 485, "cohesive_energy_eV_per_atom": 5.53, "band_gap_eV": 1.64, "gap_is_direct": true, "least_direct_gap_eV": 1.64, "density_g_per_cm3": 1.79, "volume_Å3_per_atom": 15.37, "magnetic_order": "none", "dimensions_of_bonding": 0, "is_polar": false, "nearest_neighbours_Å": {"C–N": 1.16, "C–C": 1.36, "N–S": 1.63, "C–S": 1.73}, "neighbours": {"C1, C5 and C8": "1 N at 1.16 Å and 1 C at 1.40 to 1.41 Å (N–C–C 177 to 179°)", "C2, C3, C6 and C7": "2 C at 1.36 to 1.41 Å (109 to 127° apart) and 1 S at 1.73 to 1.76 Å", "C4": "1 N at 1.31 Å, 1 C at 1.41 Å (N–C–C 117°) and 1 S at 1.76 Å", "N1, N3 and N4": "1 C at 1.16 Å", "N2": "1 C at 1.31 Å and 1 S at 1.63 Å (C–N–S 110°)", "S1": "1 N at 1.63 Å and 1 C at 1.73 Å (N–S–C 95°)", "S2 and S3": "2 C at 1.74 to 1.76 Å (99 to 100° apart)"}, "lowest_mixture_of_other_formulas": [{"formula": "C", "share_of_atoms": 0.533}, {"formula": "N2", "space_group": "P4_2/mnm", "share_of_atoms": 0.267, "formation_energy_eV_per_atom": -0.047, "structure_is_from": "the Materials Project"}, {"formula": "S", "share_of_atoms": 0.2}], "energy_above_that_mixture_meV_per_atom": 485}, "measured": ["The calculation began from the structure of COD 2108026 (doi:10.1107/S2052520616009227).", "Measured: volume 15.92 Å³/atom (150 K, diffraction)."], "notes_on_the_results": {"notes": ["DFT reaches this structure both by itself and after a learned potential has taken the relaxation's first steps. No distortion of lower symmetry was looked for, except any that an order of spins or orbitals brings, so the crystal may be unstable against one.", "The strongest bonds, judged by their lengths, form separate C₈N₄S₃ groups, and the shortest contact between those is C–N at 2.95 Å.", "The relaxed crystal is itself among the listed phases, and the Materials Project or the COD lists a sample in its space group.", "No moments survive from a start with parallel spins.", "The band gap is direct, at the zone-boundary point k = (0.5, 0, 0). Here k is in the reciprocal axes of the conventional cell.", "In our tests on crystals of molecules, so narrow a gap in r²SCAN+rVV10 was typically 25 to 40% narrower than HSE06's, which may itself be too narrow."]}, "run_times": {"relaxation_and_ground_state": ["The learned potential PET-MAD, first guess at the structure, which DFT may not use (60 atoms): 34 s on 4 vCPUs (AMD EPYC).", "r²SCAN+rVV10 single point, 2 runs (60 atoms, 12 k-points, spin-polarised): 19 to 32 s each on 16 vCPUs (Intel Xeon).", "r²SCAN+rVV10 relaxation, 3 runs (60 atoms): from 19 s (9 k-points, 9 steps) to 32 s (12 k-points, 10 steps) on 16 vCPUs (Intel Xeon), summing to 76 s.", "r²SCAN+rVV10 single point with band energies, 2 runs (60 atoms, 12 k-points): 11 s (bands at 5 k-points) and 41 s (bands at 55 k-points) on 16 vCPUs.", "Together these used 50 vCPU-minutes."]}}